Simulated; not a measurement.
{"step": "CH2C(CH2)NC* → CH2CCH2* + CN*", "covered_by": "Si*, 8 in the cell, or 7.6 a nm²", "face": "δ-Ni₂Si(100)", "about": "Part of a network of reactions for the thermal atomic layer deposition of Ni2Si on itself. The slab was cut from the crystal at rev-vdW-DF2's lattice (a = 5.016, b = 3.715, c = 7.040 Å), and is 6.9 Å thick, with its lowest 44% of atoms held and Ni outermost. In rev-vdW-DF2 it had the lowest surface energy, by only 1 to 3%, of 57 endings of 9 low-index faces that aren't polar, each in its smallest cell, at chemical potentials midway between those of the film's equilibria with its two neighbouring solids. In rev-vdW-DF2's tests of this slab with Cl, CO and an adatom, a finer k-mesh than the energies' moved an energy of adsorption by up to 0.007 eV (0.5%), a wider cell (where the site was the same) by 0.009 eV (0.7%), and more held layers by 0.07 eV (5.0%), where the percentages are of those energies' mean size. The film is taken to be this form of the crystal, though it may grow in another, or be amorphous.", "method": "Plane-wave PAW DFT in our DFT code. rev-vdW-DF2 made the structures and vibrations, from starts that learned potentials proposed, and r²SCAN+rVV10, optB88-vdW and RPBE are single points on those structures. optB88-vdW is close kin to rev-vdW-DF2, so their agreement shows little. RPBE has no dispersion, so it binds large fragments too weakly, to the slab and to each other. A star marks what is adsorbed. Energies are electronic, with no zero-point energy unless they say so. PET-MAD ran with D3 dispersion. The slab is Ni48Si24, with its lowest 32 atoms held, in a cell of 1.05 nm² by 25 Å, with a dipole correction. Its k-mesh is 2×2 shifted for structures and 3×3 for energies, which are extrapolated from a Gaussian smearing of 0.2 eV. Each energy had a search for lower electronic states. rev-vdW-DF2's also tested for a magnet, and the other methods have spin only where it found one. In a bond or a structure the slab's atoms are marked (s) and the layer's (l), and z is from the slab's highest atom under the layer alone. Atoms count as bonded within 1.22 times the sum of their covalent radii plus 0.1 Å, and hollows of different stacking aren't told apart. Wavenumbers are with the slab held still, so by the reduced mass the stretch of a bond to one of its atoms is too low, by up to about half where that atom is much the lighter. The layer is held still too, so the stretch of a heavy atom's bond to one of its light atoms can be several times too low. The layer serves as the surface. Its atoms stay near their places in the lowest arrangement found in which all touch the slab, and none of the slab's moves by over about 1.8 Å. Each energy is taken against that layer alone. Whatever the equation names is added to the whole layer. Whether such a layer would form, or last at a process's temperature, isn't tested here. Each reactant and product is at its lowest found, in a cell of its own with the whole layer.", "the_layer_alone_in_rev-vdW-DF2": {"copies_by_their_bonds": {"Si to 3 Ni and 3 Si": 8}, "contacts_of_bonding_length_between_copies": {"Si–Si": 4}}, "search": "The learned potential PET-MAD began 18 scans and 40 guesses with the bonds half made, and refined the lowest. DFT tried 1 of its lowest paths, and a lower one may exist. Moves between sites are taken to be faster than the step.", "known_errors": ["Against 15 barriers of small molecules on Ru, Rh, Ir and NiAl, derived from measurements (three are those of functionals that match molecular beams, one of them RPBE), the mean absolute error was 0.41 eV (46% of the mean size) in rev-vdW-DF2, 0.50 (55%) in r²SCAN+rVV10, 0.35 (39%) in optB88-vdW and 0.16 (18%) in RPBE. On average rev-vdW-DF2 put the 7 from the gas 0.56 eV (77%) too low, the 5 splittings on the surface 0.29 eV (31%) too low and the 3 recombinations 0.28 eV (22%) too high. In rev-vdW-DF2, 29 differences between them of over 0.2 eV (0.87 on average) were 58% off, and 86% had the right sign. So rev-vdW-DF2 missed our pass mark (0.2 eV and 25%, with differences under 50% off and 85% right in sign). RPBE met it. Trends between faces are barely tested. No measured case had a halogen, a precursor or a large ligand, or was on Mo or a silicide.", "That check is of clean faces. Among spectators only two values were checked, water's binding among O on Ru and CO's barrier to burning among O on Rh (with 0.44 of a layer, against the measured 0.5), and the mean absolute error was 0.18 eV (20% of the mean size) in rev-vdW-DF2, 0.33 (37%) in r²SCAN+rVV10, 0.18 (21%) in optB88-vdW and 0.27 (30%) in RPBE. These are too few for a pass.", "A lower arrangement may exist. A fragment that is no step's reactant has seldom had such a start.", "Of 161 random states and tops on covered faces, a search twice as long from another seed found one lower by over 0.1 eV for 29 (18%), by 1.12 eV at most, and only a higher one for 25. It found one for 1 of the 2 that had none.", "In 14 random cases with no spin in the narrower cells, VASP's r²SCAN+rVV10 gave the saddles' heights over their two ends within 0.008 eV of this program's on average (1.0% of their mean size), and 0.04 eV at worst."], "outcome": "The top is a saddle that was converged on DFT's forces, with a negative curvature along its mode. DFT relaxations from its two sides gave the structures before and after it. Those could stop at 0.05 eV/Å, so either may be a shelf and no true minimum.", "top_above_the_reactants_eV": {"covered": {"rev-vdW-DF2": 1.34, "r²SCAN+rVV10": 1.26, "optB88-vdW": 1.32, "RPBE": 1.27, "range": "0.08 eV, 6% of their mean size (0.08 eV without RPBE)"}, "clean": {"rev-vdW-DF2": 1.39, "r²SCAN+rVV10": 1.46, "optB88-vdW": 1.32, "RPBE": 1.3}}, "top_above_the_products_eV": {"covered": {"rev-vdW-DF2": 1.17, "r²SCAN+rVV10": 1.28, "optB88-vdW": 1.1, "RPBE": 1.09, "range": "0.19 eV, 16% of their mean size (0.18 eV without RPBE)"}, "clean": {"rev-vdW-DF2": 1.31, "r²SCAN+rVV10": 1.48, "optB88-vdW": 1.21, "RPBE": 1.25}}, "reaction_energy_eV": {"covered": {"rev-vdW-DF2": 0.16, "r²SCAN+rVV10": -0.02, "optB88-vdW": 0.23, "RPBE": 0.18, "range": "0.25 eV, 169% of their mean size (0.25 eV without RPBE)", "signs": "too near zero to tell"}, "clean": {"rev-vdW-DF2": 0.07, "r²SCAN+rVV10": -0.02, "optB88-vdW": 0.11, "RPBE": 0.05}}, "rise_of_the_top_from_the_clean_face_eV": {"rev-vdW-DF2": 0.25, "r²SCAN+rVV10": 0.27, "optB88-vdW": 0.2, "RPBE": 0.25, "range": "0.07 eV, 29% of their mean size (0.07 eV without RPBE)", "signs": "agree"}, "rates": {"about": "By transition-state theory, at kT/h over the highest in free energy of the top and the two sides, with no tunnelling, diffusion or count of equivalent paths. Where two fragments meet, a constant is per site, and is to be multiplied by both coverages. The adsorbate's atoms vibrate harmonically on a rigid slab, with imaginary modes and those under 50 cm⁻¹ raised to that, which understates the entropy of what is loosely bound. They leave out the layer's own vibrations and the entropy of its arrangements.", "°C": [200, 300, 400], "forward": {"rev-vdW-DF2_zero_point_change_to_the_top_eV": -0.1, "rev-vdW-DF2_prefactor_over_the_top_at_300_°C_per_s": "2.8e+13", "log10_rate_constant_per_s": {"rev-vdW-DF2": [0.1, 2.5, 4.2], "r²SCAN+rVV10": [1.0, 3.2, 4.8], "optB88-vdW": [0.3, 2.7, 4.3], "RPBE": [0.8, 3.1, 4.7], "range": [0.9, 0.7, 0.6], "range_without_RPBE": [0.9, 0.7, 0.6]}}, "backward": {"rev-vdW-DF2_zero_point_change_to_the_top_eV": -0.04, "rev-vdW-DF2_prefactor_over_the_top_at_300_°C_per_s": "1.7e+13", "log10_rate_constant_per_s": {"rev-vdW-DF2": [1.2, 3.3, 4.8], "r²SCAN+rVV10": [0.0, 2.4, 4.0], "optB88-vdW": [2.0, 4.0, 5.4], "RPBE": [2.0, 4.0, 5.5], "range": [2.0, 1.6, 1.5], "range_without_RPBE": [2.0, 1.6, 1.4]}}}, "in_rev-vdW-DF2": {"apart": {"CH2C(CH2)NC*": "C to 1 Ni and 1 Si; C to 1 Si (×2)", "CH2CCH2*": "C to 1 Si; C to 1 Ni and 1 Si; C to 1 Ni", "CN*": "C to 1 Ni and 2 Si; N to 1 Si"}, "along_the_path": {"before": {"eV_against_the_top_on_the_structures_mesh": -0.64, "parting_N2–C3_Å": 1.37, "bonded": "C to 1 Si (×3); C to 1 Ni"}, "top": {"eV_against_the_top_on_the_structures_mesh": 0.0, "parting_N2–C3_Å": 1.98, "bonded": "C to 1 Si (×3); C to 1 Ni"}, "after": {"eV_against_the_top_on_the_structures_mesh": -1.15, "parting_N2–C3_Å": 4.29, "bonded": "C to 1 Si (×2); C to 1 Ni and 1 Si; C to 1 Ni"}}, "at_the_top": {"bonds_to_the_slab_Å": {"C1–Si(l)": [1.88], "C3–Ni(s)": [1.96], "C4–Si(l)": [1.95], "C7–Si(l)": [1.91]}, "own_bonds_Å": {"C1–N2": 1.18, "C3–C4": 1.47, "C4–H5": 1.1, "C4–H6": 1.1, "C3–C7": 1.51, "C7–H8": 1.11, "C7–H9": 1.1}, "bader_charge_e": -1.9, "bader_charges_e": {"C1": 0.32, "N2": -1.15, "C3": -0.08, "C4": -0.55, "H5": 0.03, "H6": 0.06, "C7": -0.62, "H8": 0.02, "H9": 0.07}, "work_function_eV": {"the_layer_alone": 4.84, "with_it": 4.53}, "wavenumbers_cm-1": "358i 94 149 172 268 302 333 368 395 435 505 612 622 715 887 963 1030 1045 1104 1163 1345 1388 2013 2911 2933 3003 3013", "structure_Å": "C1 0.00 0.00 2.19; N2 -0.98 -0.23 2.79; C3 -2.65 -1.01 2.04; C4 -3.74 -0.19 2.59; H5 -4.15 -0.48 3.57; H6 -3.54 0.89 2.54; C7 -2.47 -2.40 2.59; H8 -3.41 -2.80 3.02; H9 -1.68 -2.47 3.35; Si(l) 1.12 0.28 0.71; Ni(s) -2.63 -1.02 0.08; Si(l) -4.81 -0.43 0.97; Si(l) -2.04 -3.26 0.94"}}, "run_times": ["a search for a fragment's layers with the learned potential PET-MAD (97 atoms): 3,870 s on 16 vCPUs (AMD EPYC).", "anneals by molecular dynamics, and relaxations with a learned potential, and not DFT (80 atoms): 73 s on one shared H100.", "relaxations with a learned potential, and not DFT (80 atoms): 1 s on one shared H100.", "rev-vdW-DF2 relaxation of a slab in our DFT code, 5 runs (80 atoms): 43 to 193 s each on 16 vCPUs (AMD EPYC, Intel Xeon).", "rev-vdW-DF2 single point on a slab in our DFT code, with a search for lower electronic states, 4 runs (80 to 89 atoms): 24 to 313 s each on 16 vCPUs (AMD EPYC).", "a search for a fragment's poses with the learned potential PET-MAD (89 atoms): 600 s on 16 vCPUs (AMD EPYC).", "a search for a step's saddles with the learned potential PET-MAD (89 atoms): 1,208 s on 16 vCPUs (Intel Xeon).", "rev-vdW-DF2 search for a saddle and its ends in our DFT code, with the learned potential PET-MAD choosing the steps (89 atoms): 1,244 s on 16 vCPUs (Intel Xeon).", "r²SCAN+rVV10 single point on a slab in our DFT code, with a search for lower electronic states, 2 runs (80 to 89 atoms): 178 to 229 s each on 16 vCPUs (AMD EPYC, Intel Xeon).", "optB88-vdW single point on a slab in our DFT code, with a search for lower electronic states, 2 runs (80 to 89 atoms): 67 to 179 s each on 16 vCPUs (Intel Xeon).", "RPBE single point on a slab in our DFT code, with a search for lower electronic states, 2 runs (80 to 89 atoms): 57 to 62 s each on 16 vCPUs (AMD EPYC).", "rev-vdW-DF2 force constants of an adsorbate by finite differences in our DFT code, 2 runs (89 atoms): 401 to 860 s each on 16 vCPUs (AMD EPYC, Intel Xeon)."]}